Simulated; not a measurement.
{"formula": "Hf2TiZnN", "space_group": "P4/mmm", "property": "magnetic ground state among collinear orders", "method": {"name": "r²SCAN", "program": "dft", "known_error": "On metals with no moment on V to Ni or in an f shell in our tests, it told rightly whether a magnet has a net moment or is an antiferromagnet in 4 of 7, gave moments to 7 of 18 that have no magnetic order, and made weak magnets' moments several times too large. Its competing phases and elements may have used any of our builds. Put on one zero, their energies agreed within 0.13 meV per atom in nine of ten, but about one magnetic run in fifty ended in another state."}, "notes": ["The moments are spins alone, and a site's is that within a sphere whose radius is about 0.4 of its atom's shortest bond.", "The values with spin–orbit coupling rest on a further run, with no atom moved and the spins started along c. All the others leave it out.", "r²SCAN can give a metal moments that are too large, or that the real one lacks, and can choose the wrong order."], "caution": "Some of these results are doubtful; see the notes after them.", "structure": {"cell": {"a": 4.408, "c": 4.037}, "sites": [["Hf", "2e", 0, 0.5, 0.5], ["Ti", "1a", 0, 0, 0], ["Zn", "1c", 0.5, 0.5, 0], ["N", "1b", 0, 0, 0.5]], "relaxed_in": "r²SCAN", "starting_structure": "a calculated one from the Alexandria database"}, "values": {"magnetic_order": "antiferromagnetic", "kind_of_order_is_decided_in_this_method": true, "net_moment_μB_per_formula_unit": 0.0, "site_moments_μB": {"Ti": [0.33, -0.33]}, "with_spin_orbit": {"sizes_of_spin_moments_μB": {"Ti": 0.33}}, "without_it_on_the_same_k_points": {"sizes_of_spin_moments_μB": {"Ti": 0.33}}, "list_of_orders": [{"order": "the ground state's order (spins opposed in none of the Ti–Ti pairs at 4.03 Å and all at 4.41 Å)", "energy_meV_per_magnetic_atom": -5.9}, {"order": "spins opposed in none of the Ti–Ti pairs at 4.03 Å and half at 4.41 Å", "energy_meV_per_magnetic_atom": -1.3}, {"order": "parallel spins", "energy_meV_per_magnetic_atom": 0}, {"order": "spins opposed in half of the Ti–Ti pairs at 4.03 Å and all at 4.41 Å", "energy_meV_per_magnetic_atom": 13.6}, {"order": "spins opposed in all of the Ti–Ti pairs at 4.03 Å and all at 4.41 Å", "energy_meV_per_magnetic_atom": 38}]}, "ground_state": {"method": "r²SCAN", "program": "dft", "energy_above_hull_meV_per_atom": 102}, "notes_on_the_results": {"notes": ["By their coarse meshes of k-points, the list's energies can be several meV off.", "Spins are parallel out to 4.04 Å, and opposed in all of the Ti–Ti pairs at 4.41 Å and in all at 5.98 Å. The spins form alternating (110) layers, 3.1 Å apart. The pairs that N bridges at over 140° are Ti–N–Ti at 4.04 Å (180°), all parallel.", "This is the lowest state found from eight collinear starts. The list's distances and energies, per Ti, are from rougher runs with fewer k-points, on the structure relaxed from parallel spins. With the two compared states relaxed and with the full k-points, this state lies 5.3 meV per Ti below parallel spins. The list leaves out further states, from +48 up."]}}